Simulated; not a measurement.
{"what": "The least recoil energy that knocks Br off a surface, as in sputtering and in the ion step of plasma atomic layer etching", "surface": "bare Al(111), then modified (added Br: 6 in the cell, or 7.3 per nm²)", "kick": "It's given to the Br atom, along the outward normal.", "series": "Other records change the material, its ending, the modifier, its coverage, the kicked atoms or the angle.", "method": "Born–Oppenheimer molecular dynamics in plane-wave PAW DFT, with r²SCAN in VASP, a cutoff of 400 eV and no dipole correction. It has a shifted 2×2 mesh, Gaussian smearing of 0.2 eV, whose free energy it follows, and the PAW files Al and Br.", "search": "The kicked atoms are given one common velocity, and the rest start still, at 0 K. Velocity Verlet moves them on VASP's forces, with no thermostat and a time step that keeps each move under about 0.1 Å. As bonds stretch, the electrons are solved again from spin-polarised starts, and a lower state is taken. A trial near the threshold then goes back to about where that state became the lower. The energy that it still gains is added to the outward motion of the kicked atoms and their ligands. A trial ends once the leading atom has turned back, or has come clear, with whatever it carries, by 2.5 Å more than the covalent radii's sum and at least 4 Å, or by 0.8 Å less once it's over the whole slab and pulled by under 0.2 eV/Å. One that does neither in 1.6 ps or 700 steps, or that nears the slab's next image, counts as not leaving. One that is clear counts as leaving if it has energy to spare. That is its kinetic energy along the normal, less the binding that remains and the numerical drift of the total energy, of which a hot molecule, or one with atoms that weren't kicked, is charged only its rise's share. The binding comes from the slab and the fragment calculated apart, each neutral and as it stands. Kicks are tried until one that takes it off and one that doesn't lie within 6%. That assumes that a stronger kick never does less, which can fail where the atom runs into others or can take them with it. Where that seemed likely, a weaker kick was tried too.", "limits": "This is one site and one direction, and counts only the first flight. What leaves is taken to be neutral, and the electrons stay in their lowest state that was found. Their total spin is free to change, which a real flight may be too quick for, and would then cost more. There are no vibrations, which would spread the threshold, and no spin–orbit coupling, which would lower it for a heavy open-shell atom. It isn't the ion energy at which sputtering begins, since an ion passes on only part of its energy, and that has to be turned outwards.", "check_against_measurements": "Three thresholds in r²SCAN were checked against electron-beam damage. A threshold's largest part is the energy to free an atom, which was checked by 24 elements' cohesive energies, without zero-point or spin–orbit terms. In r²SCAN those are a mean of 0.36 eV (6%) off, and the differences between elements 0.51 eV (25%), of which 94% have the right sign. The three thresholds meet the marks that were set beforehand, but those differences miss theirs, of 20%, so a comparison between elemental solids is rough. Its bonds to other elements weren't checked.", "slab": "Al₆₀Br₆, over 83 Å². The slab was cut from the bulk crystal, with 5 atomic layers. The lowest 2 are held at the bulk's places. The modified layer is the lowest, in r²SCAN+rVV10 in our DFT code, of those that learned potentials proposed after 9,575 trial structures. A plasma leaves a layer that is less ordered, and often thicker. Its lattice is r²SCAN+rVV10's, from our DFT code. Its free atoms were relaxed in r²SCAN in VASP, to a largest force of 0.04 eV/Å.", "threshold_in_r²SCAN": {"eV": 3.72, "between_eV": [3.69, 3.835], "found": "where the spare energy vanishes, by interpolation", "the_Br_leaves_just_above_it_as": "Br₃Al"}, "the_kicked_atoms": {"about": "In r²SCAN, before the kick. Bonds are judged by distance, up to 1.25 times the covalent radii's sum, but none is counted between a compound's cations, and only one for an H on a non-metal. Bader's charges scatter by about 0.1 e between like atoms.", "kicked_mass_Da": 79.9, "depth_of_the_Br_under_the_highest_atom_Å": 0.0, "bonds_to_the_rest_Å": {"Br–Al": [2.26]}, "Bader_charges_e": {"the_kicked_Br": -0.76, "mean_of_the_atoms_that_hold_it": {"Al": 2.27}}}, "frozen_removal_energy": {"about": "The energy to take the kicked atoms far away with every atom frozen, theirs and the slab's, as single points on the r²SCAN structure. The slab and the free atoms are each neutral, and each the lowest that a few starting spins led to. The other methods start from r²SCAN's electronic states, and only rVV10 has long-range dispersion. Nothing relaxes, so it's more than a desorption energy.", "eV": {"r²SCAN": 4.34, "r²SCAN+rVV10": 4.43, "PBEsol": 4.38, "RPBE": 3.93}, "the_methods": "agree that it costs energy", "spread_eV": 0.49, "spread_%_of_r²SCAN's": 11.3, "moments_in_r²SCAN_μB": {"free Br": 1, "the slab that is left": 0.79}, "note": "The slab that is left has 0.7 μB in PBEsol and 0.7 μB in RPBE."}, "trials_in_r²SCAN": [{"kick_eV": 3.136, "outcome": "the Br turned back", "after_fs": 547, "steps_calculated": 143, "highest_rise_Å": 2.34, "drift_of_the_total_energy_%_of_the_kick": 0.5}, {"kick_eV": 3.69, "outcome": "Br₃Al comes clear, but would fall back", "after_fs": 615, "steps_calculated": 161, "highest_rise_Å": 2.74, "kinetic_energy_along_the_normal_eV": 0.04, "binding_that_remains_eV": 0.07, "spare_eV": -0.04, "drift_of_the_total_energy_%_of_the_kick": 0.4}, {"kick_eV": 3.835, "outcome": "Br₃Al leaves", "after_fs": 699, "steps_calculated": 183, "highest_rise_Å": 3.11, "kinetic_energy_along_the_normal_eV": 0.18, "binding_that_remains_eV": 0.02, "spare_eV": 0.15, "drift_of_the_total_energy_%_of_the_kick": 0.7}, {"kick_eV": 3.986, "outcome": "Br₃Al leaves", "after_fs": 756, "steps_calculated": 198, "highest_rise_Å": 4.44, "kinetic_energy_along_the_normal_eV": 0.25, "binding_that_remains_eV": 0.04, "spare_eV": 0.21, "drift_of_the_total_energy_%_of_the_kick": 0.1}, {"kick_eV": 4.306, "outcome": "Br₃Al leaves", "after_fs": 595, "steps_calculated": 157, "highest_rise_Å": 4.2, "kinetic_energy_along_the_normal_eV": 0.33, "binding_that_remains_eV": 0.04, "spare_eV": 0.28, "drift_of_the_total_energy_%_of_the_kick": 0.6}, {"kick_eV": 4.563, "outcome": "Br₃Al leaves", "after_fs": 518, "steps_calculated": 138, "highest_rise_Å": 4.5, "kinetic_energy_along_the_normal_eV": 0.4, "binding_that_remains_eV": 0.02, "spare_eV": 0.37, "drift_of_the_total_energy_%_of_the_kick": 0.4}, {"kick_eV": 5.73, "outcome": "Br₂Al leaves", "after_fs": 223, "steps_calculated": 68, "highest_rise_Å": 3.88, "kinetic_energy_along_the_normal_eV": 0.75, "binding_that_remains_eV": 0.07, "spare_eV": 0.68, "gained_by_changes_of_spin_state_eV": 0.03, "drift_of_the_total_energy_%_of_the_kick": -0.2}, {"kick_eV": 6.379, "outcome": "Br₂Al leaves", "after_fs": 225, "steps_calculated": 71, "highest_rise_Å": 4.32, "kinetic_energy_along_the_normal_eV": 1.08, "binding_that_remains_eV": 0.04, "spare_eV": 1.04, "gained_by_changes_of_spin_state_eV": 0.04, "drift_of_the_total_energy_%_of_the_kick": -0.1}], "the_slowest_flight_that_left": {"about": "In r²SCAN, after the kick of 3.835 eV. The rise, the kinetic energy and the pull are along the normal, for the centre of mass of the kicked atoms with any ligands that hung on them, less any that have broken away. Their moment is that within the PAW spheres, which hold only part of it.", "columns": ["fs", "rise_Å", "kinetic_energy_eV", "the_cell's_potential_energy_eV", "pull_back_eV_per_Å", "moment_μB"], "rows": [[17.19, 0.51, 3.35, 0.41, 1.64, 0.0], [37.36, 1.04, 2.31, 1.01, 2.22, 0.0], [60.53, 1.51, 1.25, 1.63, 2.22, 0.0], [99.48, 2.01, 0.35, 2.34, 1.23, 0.0], [352.71, 2.51, 0.49, 1.81, -1.97, 0.0], [403.36, 3.01, 0.13, 2.26, 1.43, 0.0]], "hardest_pull_eV_per_Å": 2.25, "at_a_rise_of_Å": 1.21, "as_Br₃Al_comes_clear": {"angle_from_the_normal_deg": 34, "kinetic_energy_of_its_sideways_motion_eV": 0.08, "kinetic_energy_of_its_rotation_and_vibration_eV": 1.12, "kinetic_energy_of_the_slab_eV": 0.46, "largest_move_of_an_atom_of_the_slab_Å": 0.74}}, "least_energy_of_a_particle_that_could_give_the_kick": {"about": "By the kinematics of one elastic head-on collision, from the r²SCAN threshold. They hold only for one direct hit from behind the atom, as by an electron that has crossed a thin foil, and aren't thresholds for a plasma's ions.", "an_ion_eV": {"He": 20.5, "Ne": 5.77, "Ar": 4.18, "Kr": 3.72, "Xe": 3.95}, "an_electron_keV": 121.0}, "tests_of_the_method": {"The frozen removal energy in r²SCAN on a shifted 4×4 mesh": {"eV": 4.34, "difference_eV": 0.0, "difference_%": -0.1}, "The frozen removal energy in r²SCAN with harder or semicore PAW files at 600 eV": {"eV": 4.35, "difference_eV": 0.01, "difference_%": 0.2}}, "structure": {"about": "In Å, with atoms counted from 0.", "cell": [[9.77, 0.0, 0.0], [-4.885, 8.461, 0.0], [0.0, 0.0, 28.8]], "symbols": ["Al", "Al", "Al", "Al", "Al", "Al", "Al", "Al", "Al", "Al", "Al", "Al", "Al", "Al", "Al", "Al", "Al", "Al", "Al", "Al", "Al", "Al", "Al", "Al", "Al", "Al", "Al", "Al", "Al", "Al", "Al", "Al", "Al", "Al", "Al", "Al", "Al", "Al", "Al", "Al", "Al", "Al", "Al", "Al", "Al", "Al", "Al", "Al", "Al", "Al", "Al", "Al", "Al", "Al", "Al", "Al", "Al", "Al", "Al", "Al", "Br", "Br", "Br", "Br", "Br", "Br"], "positions": [[-1.628, 2.82, 2.0], [-1.628, 5.64, 2.0], [-4.071, 7.051, 2.0], [0.814, 1.41, 2.0], [0.814, 4.23, 2.0], [3.256, 0.0, 2.0], [3.256, 2.82, 2.0], [3.256, 5.64, 2.0], [0.814, 7.051, 2.0], [5.699, 1.41, 2.0], [5.699, 4.23, 2.0], [8.141, 0.0, 2.0], [-0.814, 1.41, 4.303], [-0.814, 4.23, 4.303], [-3.256, 5.64, 4.303], [1.628, 0.0, 4.303], [1.628, 2.82, 4.303], [-0.814, 7.051, 4.303], [4.071, 1.41, 4.303], [4.071, 4.23, 4.303], [1.628, 5.64, 4.303], [6.513, 0.0, 4.303], [6.513, 2.82, 4.303], [4.071, 7.051, 4.303], [0.008, -0.015, 6.674], [0.004, 2.787, 6.657], [-2.448, 4.224, 6.675], [-2.446, 7.056, 6.711], [2.436, 1.396, 6.705], [-0.015, 5.642, 6.672], [4.867, -0.01, 6.687], [4.875, 2.8, 6.665], [2.444, 4.202, 6.685], [2.412, 7.033, 6.652], [7.307, 1.39, 6.68], [4.89, 5.634, 6.656], [-4.1, 7.05, 9.043], [0.836, 1.411, 9.147], [-1.633, 2.79, 9.013], [-1.638, 5.635, 9.007], [3.246, 0.002, 9.167], [0.804, 4.232, 8.994], [0.786, 7.089, 9.099], [5.656, 1.387, 9.08], [3.257, 2.781, 9.093], [3.265, 5.644, 8.988], [8.165, -0.008, 9.034], [5.689, 4.202, 8.971], [-5.701, 7.078, 11.568], [1.58, -0.069, 11.431], [-0.798, 4.235, 11.325], [-0.853, 6.958, 11.429], [1.694, 8.519, 11.365], [1.628, 2.936, 11.389], [1.661, 5.634, 11.287], [8.934, 1.443, 11.528], [4.095, 4.273, 11.287], [6.515, 5.627, 11.331], [3.916, 8.489, 15.703], [6.505, 2.854, 11.294], [2.28, 1.549, 13.31], [2.069, 8.23, 16.972], [0.311, 8.094, 13.397], [5.917, 8.688, 16.729], [-5.719, 6.6, 14.236], [-6.2, 10.342, 14.263]], "held_atoms": [0, 1, 2, 3, 4, 5, 6, 7, 8, 9, 10, 11, 12, 13, 14, 15, 16, 17, 18, 19, 20, 21, 22, 23], "kicked_atoms": [61], "direction_of_the_kick": [0, 0, 1], "moves_of_over_0.2_Å_by_the_end_of_the_trial_at_3.835_eV": {"Al 36": [-0.07, 0.17, -0.2], "Al 39": [-0.1, 0.12, -0.15], "Al 44": [-0.1, 0.14, -0.14], "Al 45": [-0.07, 0.13, -0.15], "Al 46": [-0.11, 0.17, -0.21], "Al 48": [-0.08, 0.13, -0.33], "Al 49": [-0.02, 0.13, -0.17], "Al 51": [-0.12, 0.09, -0.14], "Al 52": [-0.1, 0.09, -0.19], "Al 55": [-0.15, 0.13, -0.29], "Al 56": [-0.15, 0.02, -0.21], "Al 57": [-0.14, 0.08, -0.24], "Al 58": [1.38, 0.5, 3.43], "Al 59": [-0.18, 0.11, -0.01], "Br 60": [-0.29, -0.05, 0.02], "Br 61": [2.92, -1.32, 2.58], "Br 62": [-0.07, 0.12, -0.23], "Br 63": [1.0, 1.02, 0.71], "Br 64": [-0.05, 0.25, -0.7], "Br 65": [-0.23, -0.31, 4.88]}}, "run_times": ["r²SCAN relaxation in VASP (66 atoms): 1,078 s on 32 vCPUs (Intel Xeon).", "single point in VASP (r²SCAN), 13 runs (62 to 66 atoms): 176 to 2,991 s each on 32 vCPUs (AMD EPYC, Intel Xeon).", "single points of a free atom or molecule in VASP, in several spin states (r²SCAN), 9 runs (1 to 4 atoms): 52 to 94 s each on 16 vCPUs (AMD EPYC, Intel Xeon).", "a leg of a r²SCAN trajectory in VASP, 12 runs (66 atoms): 591 to 9,180 s each on 32 vCPUs (AMD EPYC, Intel Xeon).", "single points in VASP (r²SCAN, r²SCAN+rVV10, PBEsol, RPBE), 2 runs (65 to 66 atoms): 269 to 1,333 s each on 32 vCPUs (AMD EPYC).", "single points of a free atom or molecule in VASP, in several spin states (r²SCAN, r²SCAN+rVV10, PBEsol, RPBE) (1 atoms): 83 s on 16 vCPUs (AMD EPYC).", "r²SCAN single point in VASP, with Bader's charges by critic2 (66 atoms): 223 s on 32 vCPUs (Intel Xeon)."]}